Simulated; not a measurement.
{"formula": "K2PuHfO6", "space_group": "Fm-3m", "property": "Bader charges", "method": {"name": "r²SCAN+U (U = 1 eV on Pu), with Bader's analysis of the density", "program": "our DFT code", "known_error": "In our tests on over 100 crystals, our DFT code's and VASP's mean charges of an element differed by 0.01 e in the median, and by about 0.3 e at most, in perchlorates, where our DFT code's match a calculation with all the electrons."}, "notes": ["A Bader charge is not an oxidation state: in a salt it's usually smaller, and in an alloy it also counts how the atoms share the space.", "Our own script averages the atoms' charges, and gives any maximum of the density on a bond between two like atoms of a non-metal or metalloid to those atoms.", "The values leave out spin–orbit coupling.", "The remaining notes are on the crystal's structure and ground state.", "r²SCAN+U can choose the wrong magnetic order, or give one to a crystal that really has none."], "caution": "The crystal's structure or ground state is in some doubt; see the notes after the results.", "structure": {"cell": {"a": 8.301}, "sites": [["K", "8c", 0.25, 0.25, 0.25], ["Pu", "4a", 0, 0, 0], ["Hf", "4b", 0.5, 0.5, 0.5], ["O", "24e", 0.2493, 0, 0]], "relaxed_in": "r²SCAN+U (U = 1 eV on Pu)", "starting_structure": "a calculated one from the Alexandria database"}, "values": {"mean_charges_e": {"K": 0.84, "Pu": 2.72, "Hf": 2.71, "O": -1.19}, "mean_basin_volumes_Å3": {"K": 17.0, "Pu": 13.6, "Hf": 10.0, "O": 14.2}}, "ground_state": {"method": "r²SCAN+U", "program": "our DFT code", "energy_above_hull_meV_per_atom": 33, "magnetic_order": "antiferromagnetic"}, "notes_on_the_results": {"notes": ["The remaining notes are on the crystal's structure and ground state.", "The ground state's moments on plutonium are the spins alone, without the orbital moments that spin–orbit coupling brings. The real moments on plutonium, and their order, may be quite different, or they may vanish.", "An order of the f orbitals strains the crystal by up to 0.5%, which is averaged out in the structure that is given."]}, "run_times": {"this_property": ["Our DFT code, r²SCAN+U single point with Bader charges (20 atoms, 200 k-points, spin-polarised): 22 s on 16 vCPUs (AMD EPYC)."]}}